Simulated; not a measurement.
{"material": "Ge/Si₀.₆₈₇₅Ge₀.₃₁₂₅ on Si(001)", "family": "junctions of silicon, germanium and tin", "design": {"substrate": "Si", "face": "001", "first": "Ge", "second": "Si0.6875Ge0.3125"}, "junction": "Ge/Si₀.₆₈₇₅Ge₀.₃₁₂₅ on Si(001)", "substrate": "Si", "face": "001", "method": "VASP. Each layer is strained to the substrate's lattice and relaxed in r²SCAN+rVV10. Its band edges are HSE06's, plus the shift that spin–orbit coupling gives the valence edge in r²SCAN. A superlattice of the two, relaxed in r²SCAN, lines them up. An alloy's conduction edge is the centre of its lowest unfolded valley. Its valence edge comes from the centre of its cell's three top levels, split again by the standard three-band formula, with its parents' calculated splitting under this strain and the cell's own strength of spin–orbit coupling.", "check_against_measurements": {"summary": "Against 19 measured junctions on (001), the barrier for holes missed by 0.10 eV on average, which passed narrowly. Most were measured by only one laboratory each, 17 have pure silicon as one side, and only three differ in tin, by up to 10%. The four barriers for electrons all join silicon to alloys with at most 35% germanium, so those in germanium-rich or tin alloys are unchecked, as are junctions of germanium with its tin alloys, the (110) face and the gaps.", "properties": {"barrier for holes": {"bar": "met", "least_change_taken_as_resolved": "0.2 eV"}, "barrier for electrons": {"bar": "missed, with only four measured junctions against the six needed, though those were 0.05 eV off on average", "least_change_taken_as_resolved": "0.2 eV"}}}, "limits": "The atoms are at rest and the interfaces abrupt. Each layer is taken as coherent and uniform, whether or not it could be grown so. This method's gaps are mostly too small, by up to about 0.3 eV in cubic III–V compounds, 0.5 in cubic II–VI ones and 0.9 in ZnO, so it can close a narrow gap that is really open. Against the centre of the top levels in cells of 256 atoms, in r²SCAN without spin–orbit coupling, an alloy's valence edge was mostly within 0.04 eV, but up to 0.12 too low in alloys of very unlike anions, whose highest, partly localised level lay up to 0.18 above it. The small cell also mixes the valleys, so the conduction edge can lie 0.3 eV above the cell's lowest level, and is then uncertain by about 0.1.", "definition": "A barrier is the step in energy that a carrier meets in passing from the first layer into the second, as the mean of the superlattice's two interfaces. For electrons it is the second layer's conduction edge less the first's, and for holes the first layer's valence edge less the second's.", "barriers_eV": {"HSE06": {"electrons": -0.291, "holes": 0.677}, "HSE06 with spin–orbit coupling": {"electrons": -0.291, "holes": 0.731}}, "alignment_as_calculated": "of type II, with electrons in the second layer and holes in the first, whose edges lie 0.16 eV apart (within the method's error of touching)", "first_layer": {"material": "Ge", "cell": "four atoms", "unstrained_a_by_Vegards_law_A": 5.65, "mean_strain_in_plane_percent": -3.86, "strain_along_growth_axis_percent": 2.84, "mean_tensile_stress_in_plane_GPa": -6.5, "mean_bond_lengths_A": {"Ge–Ge": 2.408}, "band_gap_eV": {"HSE06": 0.553, "HSE06 with spin–orbit coupling": 0.455}, "HSE06_valleys_above_conduction_edge_eV": {"Δ": [-0.0, -0.0, 0.68], "L": [0.13, 0.13, 0.13, 0.13], "X": [0.23, 0.23, 0.83], "Γ": [0.62]}, "r2SCAN_splitting_of_top_two_valence_bands_eV": 0.162, "structure_before_relaxing": {"cell_A": [[3.841, 0.0, 0.0], [0.0, 3.841, 0.0], [0.0, 0.0, 5.863]], "symbols": ["Ge", "Ge", "Ge", "Ge"], "positions_A": [[0.0, 0.0, 0.733], [1.92, 0.0, 2.199], [1.92, 1.92, 3.664], [0.0, 1.92, 5.13]]}, "structure_after_relaxing": {"cell_A": [[3.841, 0.0, 0.0], [0.0, 3.841, 0.0], [0.0, 0.0, 5.81]], "symbols": ["Ge", "Ge", "Ge", "Ge"], "positions_A": [[0.0, -0.0, 0.726], [1.92, 0.0, 2.179], [1.92, 1.92, 3.632], [-0.0, 1.92, 5.084]]}}, "second_layer": {"material": "Si0.6875Ge0.3125", "cell": "one special quasirandom structure of 32 atoms", "unstrained_a_by_Vegards_law_A": 5.5, "mean_strain_in_plane_percent": -1.24, "strain_along_growth_axis_percent": 0.69, "mean_tensile_stress_in_plane_GPa": -2.0, "mean_bond_lengths_A": {"Ge–Ge": 2.417, "Si–Ge": 2.381, "Si–Si": 2.345}, "band_gap_eV": {"HSE06": 0.94, "HSE06 with spin–orbit coupling": 0.896}, "HSE06_valleys_above_conduction_edge_eV": {"Δ": [0.0, 0.0, 0.15], "X": [0.12, 0.11, 0.25], "L": [0.8, 0.81, 0.81, 0.8], "Γ": [2.15]}, "splitting_of_top_two_valence_bands_from_its_parents_under_this_strain_eV": 0.064, "small_cells_own_highest_level_above_the_valence_edge_eV": -0.001, "structure_before_relaxing": {"cell_A": [[7.682, 0.0, 0.0], [0.0, 7.682, 0.0], [0.0, 0.0, 11.129]], "symbols": ["Si", "Si", "Ge", "Si", "Ge", "Si", "Si", "Si", "Si", "Si", "Si", "Si", "Si", "Ge", "Si", "Si", "Ge", "Si", "Ge", "Si", "Si", "Si", "Si", "Si", "Si", "Ge", "Ge", "Ge", "Ge", "Ge", "Si", "Si"], "positions_A": [[0.0, 0.0, 0.696], [1.92, 0.0, 2.087], [1.92, 1.92, 3.478], [0.0, 1.92, 4.869], [0.0, 0.0, 6.26], [1.92, 0.0, 7.651], [1.92, 1.92, 9.043], [0.0, 1.92, 10.434], [0.0, 3.841, 0.696], [1.92, 3.841, 2.087], [1.92, 5.762, 3.478], [0.0, 5.762, 4.869], [0.0, 3.841, 6.26], [1.92, 3.841, 7.651], [1.92, 5.762, 9.043], [0.0, 5.762, 10.434], [3.841, 0.0, 0.696], [5.762, 0.0, 2.087], [5.762, 1.92, 3.478], [3.841, 1.92, 4.869], [3.841, 0.0, 6.26], [5.762, 0.0, 7.651], [5.762, 1.92, 9.043], [3.841, 1.92, 10.434], [3.841, 3.841, 0.696], [5.762, 3.841, 2.087], [5.762, 5.762, 3.478], [3.841, 5.762, 4.869], [3.841, 3.841, 6.26], [5.762, 3.841, 7.651], [5.762, 5.762, 9.043], [3.841, 5.762, 10.434]]}, "structure_after_relaxing": {"cell_A": [[7.682, 0.0, 0.0], [0.0, 7.682, 0.0], [0.0, 0.0, 11.075]], "symbols": ["Si", "Si", "Ge", "Si", "Ge", "Si", "Si", "Si", "Si", "Si", "Si", "Si", "Si", "Ge", "Si", "Si", "Ge", "Si", "Ge", "Si", "Si", "Si", "Si", "Si", "Si", "Ge", "Ge", "Ge", "Ge", "Ge", "Si", "Si"], "positions_A": [[0.004, 0.001, 0.683], [1.889, -0.02, 2.068], [1.917, 1.92, 3.451], [0.005, 1.936, 4.865], [0.007, -0.003, 6.252], [1.94, 0.004, 7.65], [1.914, 1.896, 9.023], [0.007, 1.907, 10.388], [0.027, 3.84, 0.651], [1.919, 3.86, 2.045], [1.892, 5.761, 3.428], [0.029, 5.745, 4.845], [0.005, 3.844, 6.205], [1.888, 3.838, 7.645], [1.917, 5.787, 9.018], [0.003, 5.776, 10.384], [3.837, -0.004, 0.689], [5.793, 0.004, 2.048], [5.765, 1.894, 3.474], [3.836, 1.886, 4.861], [3.834, 0.021, 6.273], [5.742, 0.0, 7.646], [5.768, 1.901, 9.028], [3.833, 1.936, 10.369], [3.811, 3.844, 0.655], [5.76, 3.836, 2.023], [5.791, 5.785, 3.45], [3.811, 5.799, 4.839], [3.839, 3.821, 6.224], [5.796, 3.842, 7.639], [5.765, 5.783, 9.023], [3.837, 5.745, 10.363]]}}, "superlattice_before_relaxing": {"cell_A": [[7.682, 0.0, 0.0], [0.0, 7.682, 0.0], [0.0, 0.0, 34.044]], "symbols": ["Ge", "Ge", "Ge", "Ge", "Ge", "Ge", "Ge", "Ge", "Ge", "Ge", "Ge", "Ge", "Ge", "Ge", "Ge", "Ge", "Ge", "Ge", "Ge", "Ge", "Ge", "Ge", "Ge", "Ge", "Ge", "Ge", "Ge", "Ge", "Ge", "Ge", "Ge", "Ge", "Ge", "Ge", "Ge", "Ge", "Ge", "Ge", "Ge", "Ge", "Ge", "Ge", "Ge", "Ge", "Ge", "Ge", "Ge", "Ge", "Si", "Si", "Ge", "Si", "Ge", "Si", "Si", "Si", "Si", "Si", "Si", "Si", "Si", "Ge", "Si", "Si", "Ge", "Si", "Ge", "Si", "Si", "Si", "Si", "Si", "Si", "Ge", "Ge", "Ge", "Ge", "Ge", "Si", "Si", "Si", "Si", "Ge", "Si", "Si", "Si", "Si", "Si", "Ge", "Si", "Ge", "Si", "Si", "Ge", "Ge", "Ge"], "positions_A": [[0.0, 0.0, 0.726], [1.92, 0.0, 2.179], [1.92, 1.92, 3.632], [0.0, 1.92, 5.084], [0.0, 0.0, 6.537], [1.92, 0.0, 7.989], [1.92, 1.92, 9.442], [0.0, 1.92, 10.895], [0.0, 0.0, 12.347], [1.92, 0.0, 13.8], [1.92, 1.92, 15.252], [0.0, 1.92, 16.705], [0.0, 3.841, 0.726], [1.92, 3.841, 2.179], [1.92, 5.762, 3.632], [0.0, 5.762, 5.084], [0.0, 3.841, 6.537], [1.92, 3.841, 7.989], [1.92, 5.762, 9.442], [0.0, 5.762, 10.895], [0.0, 3.841, 12.347], [1.92, 3.841, 13.8], [1.92, 5.762, 15.252], [0.0, 5.762, 16.705], [3.841, 0.0, 0.726], [5.762, 0.0, 2.179], [5.762, 1.92, 3.632], [3.841, 1.92, 5.084], [3.841, 0.0, 6.537], [5.762, 0.0, 7.989], [5.762, 1.92, 9.442], [3.841, 1.92, 10.895], [3.841, 0.0, 12.347], [5.762, 0.0, 13.8], [5.762, 1.92, 15.252], [3.841, 1.92, 16.705], [3.841, 3.841, 0.726], [5.762, 3.841, 2.179], [5.762, 5.762, 3.632], [3.841, 5.762, 5.084], [3.841, 3.841, 6.537], [5.762, 3.841, 7.989], [5.762, 5.762, 9.442], [3.841, 5.762, 10.895], [3.841, 3.841, 12.347], [5.762, 3.841, 13.8], [5.762, 5.762, 15.252], [3.841, 5.762, 16.705], [0.004, 0.001, 18.114], [1.889, 7.662, 19.499], [1.917, 1.92, 20.882], [0.005, 1.936, 22.296], [0.007, 7.679, 23.683], [1.94, 0.004, 25.081], [1.914, 1.896, 26.454], [0.007, 1.907, 27.819], [0.027, 3.84, 18.083], [1.919, 3.86, 19.477], [1.892, 5.761, 20.86], [0.029, 5.745, 22.276], [0.005, 3.844, 23.636], [1.888, 3.838, 25.077], [1.917, 5.787, 26.449], [0.003, 5.776, 27.815], [3.837, 7.678, 18.12], [5.793, 0.004, 19.479], [5.765, 1.894, 20.905], [3.836, 1.886, 22.292], [3.834, 0.021, 23.704], [5.742, 0.0, 25.077], [5.768, 1.901, 26.46], [3.833, 1.936, 27.8], [3.811, 3.844, 18.087], [5.76, 3.836, 19.455], [5.791, 5.785, 20.881], [3.811, 5.799, 22.27], [3.839, 3.821, 23.655], [5.796, 3.842, 25.071], [5.765, 5.783, 26.454], [3.837, 5.745, 27.795], [0.004, 0.001, 29.19], [1.889, 7.662, 30.574], [1.917, 1.92, 31.958], [0.005, 1.936, 33.372], [0.027, 3.84, 29.158], [1.919, 3.86, 30.552], [1.892, 5.761, 31.935], [0.029, 5.745, 33.351], [3.837, 7.678, 29.196], [5.793, 0.004, 30.554], [5.765, 1.894, 31.98], [3.836, 1.886, 33.368], [3.811, 3.844, 29.162], [5.76, 3.836, 30.53], [5.791, 5.785, 31.956], [3.811, 5.799, 33.345]]}, "superlattice_after_relaxing": {"cell_A": [[7.682, 0.0, 0.0], [0.0, 7.682, 0.0], [0.0, 0.0, 34.044]], "symbols": ["Ge", "Ge", "Ge", "Ge", "Ge", "Ge", "Ge", "Ge", "Ge", "Ge", "Ge", "Ge", "Ge", "Ge", "Ge", "Ge", "Ge", "Ge", "Ge", "Ge", "Ge", "Ge", "Ge", "Ge", "Ge", "Ge", "Ge", "Ge", "Ge", "Ge", "Ge", "Ge", "Ge", "Ge", "Ge", "Ge", "Ge", "Ge", "Ge", "Ge", "Ge", "Ge", "Ge", "Ge", "Ge", "Ge", "Ge", "Ge", "Si", "Si", "Ge", "Si", "Ge", "Si", "Si", "Si", "Si", "Si", "Si", "Si", "Si", "Ge", "Si", "Si", "Ge", "Si", "Ge", "Si", "Si", "Si", "Si", "Si", "Si", "Ge", "Ge", "Ge", "Ge", "Ge", "Si", "Si", "Si", "Si", "Ge", "Si", "Si", "Si", "Si", "Si", "Ge", "Si", "Ge", "Si", "Si", "Ge", "Ge", "Ge"], "positions_A": [[0.011, -0.004, 0.703], [1.914, 0.004, 2.183], [1.917, 1.922, 3.633], [-0.002, 1.92, 5.083], [-0.001, -0.001, 6.534], [1.921, -0.0, 7.985], [1.921, 1.92, 9.44], [-0.001, 1.919, 10.891], [-0.003, -0.0, 12.345], [1.919, -0.001, 13.793], [1.917, 1.919, 15.241], [0.01, 1.92, 16.714], [0.006, 3.845, 0.71], [1.92, 3.838, 2.177], [1.92, 5.76, 3.627], [-0.0, 5.762, 5.079], [-0.001, 3.842, 6.534], [1.921, 3.841, 7.985], [1.921, 5.761, 9.44], [-0.002, 5.762, 10.891], [-0.001, 3.84, 12.342], [1.917, 3.841, 13.795], [1.915, 5.762, 15.244], [0.004, 5.762, 16.717], [3.831, 0.024, 0.729], [5.769, -0.001, 2.165], [5.765, 1.921, 3.621], [3.843, 1.921, 5.077], [3.842, -0.0, 6.531], [5.761, -0.001, 7.986], [5.761, 1.92, 9.439], [3.842, 1.92, 10.893], [3.843, -0.0, 12.347], [5.762, 0.001, 13.806], [5.764, 1.924, 15.259], [3.83, 1.941, 16.702], [3.837, 3.821, 0.719], [5.763, 3.843, 2.167], [5.762, 5.762, 3.623], [3.842, 5.761, 5.078], [3.842, 3.841, 6.532], [5.761, 3.841, 7.986], [5.761, 5.761, 9.439], [3.842, 5.761, 10.894], [3.841, 3.841, 12.347], [5.764, 3.839, 13.799], [5.766, 5.757, 15.254], [3.836, 5.741, 16.695], [0.005, 0.002, 18.118], [1.883, 7.663, 19.508], [1.916, 1.918, 20.894], [0.005, 1.935, 22.306], [0.007, 7.679, 23.692], [1.94, 0.004, 25.087], [1.914, 1.895, 26.458], [0.007, 1.905, 27.82], [0.029, 3.839, 18.111], [1.919, 3.86, 19.494], [1.891, 5.763, 20.869], [0.029, 5.747, 22.285], [0.005, 3.844, 23.642], [1.888, 3.838, 25.082], [1.917, 5.788, 26.453], [0.003, 5.778, 27.815], [3.836, 7.678, 18.142], [5.799, 0.005, 19.486], [5.766, 1.892, 20.916], [3.836, 1.883, 22.301], [3.834, 0.021, 23.713], [5.742, 0.001, 25.082], [5.768, 1.9, 26.463], [3.833, 1.936, 27.8], [3.809, 3.844, 18.111], [5.759, 3.835, 19.469], [5.793, 5.787, 20.89], [3.811, 5.802, 22.277], [3.838, 3.82, 23.66], [5.796, 3.842, 25.075], [5.765, 5.784, 26.457], [3.837, 5.746, 27.795], [0.004, 0.001, 29.192], [1.891, 7.663, 30.575], [1.916, 1.927, 31.953], [0.006, 1.924, 33.366], [0.028, 3.841, 29.149], [1.916, 3.859, 30.541], [1.889, 5.754, 31.927], [0.031, 5.757, 33.345], [3.837, 7.679, 29.195], [5.791, 0.004, 30.556], [5.766, 1.901, 31.977], [3.835, 1.92, 33.358], [3.811, 3.844, 29.158], [5.764, 3.835, 30.519], [5.796, 5.779, 31.951], [3.81, 5.765, 33.33]]}, "run_times": ["r²SCAN+rVV10 relaxation of a strained layer in VASP, 2 runs (4 to 32 atoms): 154 to 845 s each on 16 vCPUs (AMD EPYC, Intel Xeon).", "r²SCAN and HSE06 levels of a strained layer in VASP, 2 runs (4 to 32 atoms): 197 to 1,173 s each on 16 vCPUs (AMD EPYC).", "r²SCAN levels of a strained layer, without and with spin–orbit coupling, in VASP, 2 runs (4 to 32 atoms): 65 to 397 s each on 16 vCPUs (Intel Xeon).", "r²SCAN relaxation of the superlattice in VASP (96 atoms): 4,561 s on 60 vCPUs (AMD EPYC)."]}